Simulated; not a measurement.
{"material": "amorphous SiO₂/largely crystalline HfO₂ with an oxide layer of 75% W and 25% Y", "family": "dipole layers between amorphous silica and largely crystalline hafnia", "design": {"dopant": "Y", "codopant": "W", "share": 75}, "added_cations_1e14_per_cm2": {"W": 5.44, "Y": 1.81}, "method": "Learned potentials made this structure. NEP89 quenched the two films, and PET-MAD relaxed them, and then, with every mass set to 25 u, melted the middle of the stack at 5000 K, held it at 3200 K for 4.5 ps, cooled it to 1400 K in 9 ps and then to 100 K, and relaxed it. r²SCAN at 500 eV (PAW, Γ point, dipole correction) then relaxed it for up to 12 steps, towards 0.12 eV/Å. Atoms tagged 0 stayed where the potentials put them, and those tagged 2 moved as one body. The undoped stacks' and crystalline oxides' values were calculated beforehand in the DFT code, with the same PAW files. A threshold shift is the vacuum step of a blank, which is the same stack with a layer of HfO₂, less this stack's.", "check_against_measurements": "This method missed its check: for six elements, differences between mean shifts were 0.32 V off, where 0.25 was allowed and predicting no change gives 0.44. That supports a large change's direction, and not its size. The other quantities are unchecked. No measured shift was compared for W. Measured with Y alone, in other stacks: −0.14 V for 0.1 nm of its oxide, and −0.22 V for 0.7 nm (Zheng et al., IEEE Transactions on Electron Devices, 2022).", "limits": "There is no silicon channel, gate metal or fixed charge, and the layer was put at the interface by hand. The potentials have no explicit long-range electrostatics. PET-MAD's energies favour large dipoles more than r²SCAN's do, so it probably exaggerates differences between layers. The slab's free faces can set its gap. The melt's height is fixed by an assumed volume for each oxide, which the added thickness mostly repeats.", "note": "This is one small glass. Its step scatters from glass to glass by 0.6 to 1.2 V, depending on the layer, so only the mean of many is a prediction. A state's shares are as the DFT code divides it among the atoms, and another division would give other shares.", "zero_of_the_shifts": "The blank only adds HfO₂ to HfO₂, which should shift nothing, yet its vacuum step lies 0.26 ± 0.05 V from that of the stack with no layer, for an unknown cause. So the zero of these shifts is unsure by about that much, and those from the blank were mostly more negative than the measured ones. This layer's mean shift is negative from the blank and positive from the stack with no layer, so the calculation doesn't show which way it moves a threshold.", "threshold_shift_of_all_cells_V": {"mean": -0.235, "standard_error": 0.076, "cells": 127, "mean_from_the_stack_with_no_layer": 0.027}, "r2SCAN": {"vacuum_step_hafnia_less_silica_eV": -0.285, "slab_gap_eV": 3.198, "highest_filled_state_shares": {"O": 0.96, "Si": 0.0, "Hf": 0.04, "Y": 0.0, "W": 0.0}, "lowest_empty_state_shares": {"O": 0.39, "Si": 0.0, "Hf": 0.06, "Y": 0.0, "W": 0.55}, "threshold_shift_V": -1.11, "largest_force_left_eV_per_angstrom": 0.097, "dopants": {"W": {"effective_coordination_number": 4.34, "oxygen_bond_angstrom": 1.817, "share_of_its_oxygens_on_Si": 0.0, "share_of_its_oxygens_on_Hf": 0.68}, "Y": {"effective_coordination_number": 4.33, "oxygen_bond_angstrom": 2.207, "share_of_its_oxygens_on_Si": 0.33, "share_of_its_oxygens_on_Hf": 0.56}}, "Si_O_Si_bridges": 47, "oxygens_on_one_Si": 2, "O_O_bonds": 0}, "structure_from_the_learned_potentials": {"cell_angstrom": [10.5, 10.5, 30.0], "elements": "O O Si O Si O O O O O Si Si O O O O O O O Si O O Si O O O O O Si O O O O Si O Si O Si O O Si O O O Si O O O Si O Si Si Si Si Si O O O O O O O O O Si Si Si Si O Si O Si O O O Hf O O O O O O O Hf Hf O O O O O Hf Hf O O O O O O Hf Hf O O Hf O Hf O O Hf Hf O Hf Hf O O Hf O Hf O O Hf O O O O O O Hf O Hf O O Hf O O O Hf O Hf Hf O O Hf Hf O O O Y O O Y W O O O O O W O O W W O O O O O O W O O O W O", "tags": "11101100100001111100010011001010101110101001101101000000001100000111111121221212111222211121221111211111122112211222122221212222112211121122211211111111111111111111111111111", "positions_angstrom": [[2.062, 3.528, 11.484], [10.218, 4.679, 9.351], [1.976, 0.571, 9.348], [2.556, 7.418, 8.533], [1.126, 2.235, 11.624], [6.314, 10.265, 12.339], [2.048, 0.667, 7.706], [3.734, 3.728, 5.772], [1.492, 9.563, 9.676], [0.396, 8.59, 7.488], [4.088, 7.032, 8.182], [5.14, 9.681, 6.653], [4.251, 5.845, 7.095], [2.065, 1.258, 12.508], [3.586, 9.859, 12.547], [8.282, 4.262, 12.194], [0.123, 7.374, 9.652], [0.741, 5.741, 11.498], [7.866, 5.01, 7.383], [4.957, 4.532, 6.457], [5.914, 10.472, 7.855], [8.278, 0.012, 9.037], [1.022, 4.642, 8.346], [4.654, 8.32, 7.392], [6.502, 1.459, 10.309], [6.624, 8.882, 10.114], [7.579, 8.41, 7.684], [7.849, 2.363, 8.122], [8.766, 2.696, 12.051], [9.134, 9.117, 5.611], [10.291, 2.521, 12.527], [1.551, 3.405, 7.434], [7.083, 4.246, 9.754], [1.189, 8.236, 8.836], [7.539, 8.159, 12.769], [10.148, 6.02, 10.325], [5.132, 7.852, 11.905], [7.139, 3.821, 8.202], [3.449, 5.859, 11.455], [9.204, 5.132, 5.24], [2.14, 5.042, 11.017], [6.347, 9.361, 5.578], [3.873, 10.435, 5.98], [2.226, 4.996, 9.373], [6.445, 8.799, 11.739], [7.524, 7.031, 5.497], [6.151, 5.617, 11.709], [0.949, 1.61, 10.107], [2.306, 0.413, 6.122], [3.365, 0.784, 10.184], [7.704, 5.474, 5.835], [7.001, 9.549, 8.678], [0.225, 5.644, 5.628], [2.143, 3.384, 5.892], [7.676, 8.526, 6.058], [5.615, 3.677, 7.673], [6.231, 4.824, 5.428], [2.024, 1.841, 5.389], [4.962, 6.646, 9.493], [8.905, 2.228, 10.513], [0.423, 7.21, 5.172], [0.58, 5.734, 7.222], [1.295, 9.807, 5.456], [1.266, 4.502, 5.063], [0.193, 8.676, 5.896], [4.853, 6.502, 11.097], [7.533, 5.09, 11.011], [7.911, 1.503, 9.485], [8.589, 6.262, 10.698], [6.247, 1.299, 11.908], [4.742, 1.797, 12.195], [3.51, 0.752, 11.837], [9.148, 6.765, 23.102], [5.776, 1.624, 19.703], [7.399, 9.518, 24.876], [5.652, 8.229, 24.496], [1.296, 8.026, 20.677], [2.153, 4.245, 22.912], [3.751, 5.841, 21.335], [3.903, 1.835, 24.935], [4.132, 8.497, 20.404], [10.391, 9.724, 13.143], [2.723, 10.392, 15.97], [9.155, 2.986, 24.5], [0.4, 0.401, 23.402], [5.657, 4.237, 22.916], [0.404, 1.835, 24.929], [3.867, 6.346, 18.902], [0.334, 0.02, 21.3], [6.68, 8.268, 20.593], [9.15, 8.23, 24.495], [7.539, 0.701, 17.111], [3.896, 9.519, 24.87], [7.4, 7.078, 24.923], [3.97, 0.378, 21.322], [6.788, 9.756, 18.371], [8.426, 4.514, 18.696], [8.046, 2.918, 20.848], [7.4, 5.646, 23.396], [9.018, 8.982, 14.221], [4.247, 0.036, 18.589], [4.991, 6.417, 14.996], [5.348, 6.723, 20.37], [10.382, 2.849, 20.207], [7.867, 8.057, 18.822], [3.898, 7.08, 24.922], [3.901, 4.275, 24.868], [2.332, 9.872, 20.603], [4.966, 6.157, 17.104], [0.396, 9.52, 24.867], [3.899, 5.648, 23.396], [6.175, 2.928, 21.25], [5.129, 3.919, 19.926], [7.405, 1.833, 24.937], [3.901, 0.401, 23.408], [0.402, 4.276, 24.864], [2.22, 6.22, 20.11], [5.654, 9.488, 22.918], [2.151, 6.768, 23.098], [5.655, 2.983, 24.503], [2.154, 1.515, 23.114], [7.294, 0.501, 21.312], [5.65, 6.762, 23.106], [9.098, 9.44, 19.842], [2.148, 9.491, 22.912], [9.153, 4.24, 22.913], [2.154, 2.987, 24.498], [5.654, 1.512, 23.121], [5.61, 9.999, 20.31], [5.606, 4.184, 17.476], [9.151, 1.516, 23.116], [7.402, 0.398, 23.409], [0.36, 5.617, 21.275], [4.269, 8.18, 16.95], [7.111, 5.462, 16.046], [2.15, 8.232, 24.492], [0.522, 2.559, 17.493], [9.108, 1.071, 20.422], [0.4, 5.65, 23.39], [7.405, 4.274, 24.871], [9.145, 9.491, 22.916], [9.073, 4.777, 20.669], [9.896, 8.294, 21.187], [0.401, 7.08, 24.918], [3.242, 2.706, 18.088], [3.184, 5.471, 16.516], [6.938, 6.314, 14.0], [6.357, 6.698, 18.56], [5.73, 1.626, 17.094], [1.918, 9.641, 13.92], [3.288, 9.577, 17.443], [8.072, 2.699, 16.347], [0.938, 6.841, 17.688], [7.5, 1.951, 12.739], [3.13, 4.695, 13.704], [0.249, 8.624, 15.547], [2.974, 6.029, 14.76], [1.901, 1.143, 19.625], [7.195, 5.403, 21.286], [8.242, 4.361, 16.924], [4.97, 2.738, 18.347], [8.867, 7.422, 17.228], [8.892, 7.014, 14.645], [1.085, 6.089, 15.052], [8.772, 1.203, 18.538], [2.806, 7.669, 14.006], [9.78, 4.948, 16.326], [1.31, 2.738, 18.993], [1.769, 4.485, 19.281], [1.942, 9.199, 18.531], [8.126, 10.176, 15.542], [10.439, 6.958, 16.268], [9.035, 6.873, 20.074]]}, "structure_after_r2SCAN": {"cell_angstrom": [10.5, 10.5, 30.0], "elements": "O O Si O Si O O O O O Si Si O O O O O O O Si O O Si O O O O O Si O O O O Si O Si O Si O O Si O O O Si O O O Si O Si Si Si Si Si O O O O O O O O O Si Si Si Si O Si O Si O O O Hf O O O O O O O Hf Hf O O O O O Hf Hf O O O O O O Hf Hf O O Hf O Hf O O Hf Hf O Hf Hf O O Hf O Hf O O Hf O O O O O O Hf O Hf O O Hf O O O Hf O Hf Hf O O Hf Hf O O O Y O O Y W O O O O O W O O W W O O O O O O W O O O W O", "tags": "11101100100001111100010011001010101110101001101101000000001100000111111121221212111222211121221111211111122112211222122221212222112211121122211211111111111111111111111111111", "positions_angstrom": [[1.993, 3.452, 11.302], [10.224, 4.658, 9.349], [1.97, 0.547, 9.349], [2.556, 7.418, 8.533], [1.098, 2.165, 11.6], [6.374, 10.156, 12.343], [2.048, 0.667, 7.706], [3.734, 3.728, 5.772], [1.503, 9.54, 9.682], [0.396, 8.59, 7.488], [4.088, 7.032, 8.182], [5.14, 9.681, 6.653], [4.251, 5.845, 7.095], [2.051, 1.223, 12.49], [3.528, 9.735, 12.508], [8.231, 4.212, 12.212], [0.129, 7.354, 9.645], [0.76, 5.719, 11.494], [7.866, 5.01, 7.383], [4.957, 4.532, 6.457], [5.914, 10.472, 7.855], [8.278, 0.012, 9.028], [1.022, 4.642, 8.346], [4.654, 8.32, 7.392], [6.495, 1.403, 10.325], [6.658, 8.835, 10.105], [7.579, 8.41, 7.684], [7.849, 2.363, 8.122], [8.747, 2.651, 12.06], [9.134, 9.117, 5.611], [10.274, 2.467, 12.518], [1.551, 3.405, 7.434], [7.084, 4.23, 9.748], [1.189, 8.236, 8.836], [7.543, 7.958, 12.747], [10.165, 6.002, 10.325], [5.128, 7.807, 11.874], [7.139, 3.821, 8.202], [3.466, 5.772, 11.455], [9.204, 5.132, 5.24], [2.139, 4.994, 10.99], [6.347, 9.361, 5.578], [3.873, 10.435, 5.98], [2.231, 5.033, 9.344], [6.492, 8.691, 11.739], [7.524, 7.031, 5.497], [6.133, 5.554, 11.674], [0.886, 1.519, 10.094], [2.306, 0.413, 6.122], [3.351, 0.752, 10.196], [7.704, 5.474, 5.835], [7.001, 9.549, 8.678], [0.225, 5.644, 5.628], [2.143, 3.384, 5.892], [7.676, 8.526, 6.058], [5.615, 3.677, 7.673], [6.231, 4.824, 5.428], [2.024, 1.841, 5.389], [4.956, 6.623, 9.483], [8.879, 2.239, 10.507], [0.423, 7.21, 5.172], [0.58, 5.734, 7.222], [1.295, 9.807, 5.456], [1.266, 4.502, 5.063], [0.193, 8.676, 5.896], [4.846, 6.454, 11.083], [7.537, 5.058, 11.008], [7.894, 1.496, 9.487], [8.606, 6.213, 10.702], [6.248, 1.19, 11.925], [4.74, 1.648, 12.241], [3.47, 0.663, 11.857], [9.068, 6.057, 23.03], [5.613, 1.1, 19.745], [7.318, 8.81, 24.804], [5.571, 7.521, 24.424], [1.193, 7.325, 20.596], [2.072, 3.537, 22.841], [3.622, 5.139, 21.222], [3.822, 1.127, 24.863], [4.019, 7.792, 20.334], [10.5, 9.293, 13.189], [2.751, 9.832, 15.985], [9.074, 2.278, 24.429], [0.32, -0.307, 23.33], [5.576, 3.529, 22.844], [0.324, 1.127, 24.858], [3.722, 5.692, 18.732], [0.276, -0.655, 21.23], [6.539, 7.526, 20.514], [9.069, 7.522, 24.423], [7.494, 0.06, 17.088], [3.815, 8.811, 24.798], [7.319, 6.37, 24.851], [3.854, -0.341, 21.262], [6.747, 9.122, 18.349], [8.274, 3.822, 18.614], [8.005, 2.157, 20.786], [7.32, 4.938, 23.324], [9.114, 8.492, 14.217], [4.211, -0.663, 18.612], [4.824, 5.924, 14.846], [5.165, 6.026, 20.198], [10.322, 2.155, 20.076], [7.748, 7.379, 18.793], [3.817, 6.372, 24.85], [3.82, 3.567, 24.796], [2.237, 9.163, 20.517], [4.905, 5.506, 16.931], [0.315, 8.813, 24.795], [3.818, 4.94, 23.324], [6.151, 2.58, 21.115], [5.147, 3.493, 19.71], [7.324, 1.125, 24.865], [3.82, -0.307, 23.336], [0.322, 3.568, 24.792], [2.102, 5.534, 19.962], [5.574, 8.78, 22.846], [2.07, 6.06, 23.026], [5.574, 2.276, 24.431], [2.073, 0.808, 23.042], [7.267, -0.314, 21.222], [5.57, 6.054, 23.034], [9.042, 8.696, 19.793], [2.067, 8.783, 22.84], [9.072, 3.532, 22.841], [2.073, 2.279, 24.426], [5.573, 0.804, 23.049], [5.54, 9.319, 20.336], [5.683, 3.498, 17.301], [9.07, 0.808, 23.045], [7.321, -0.31, 23.337], [0.283, 4.925, 21.195], [4.282, 7.544, 16.86], [6.912, 5.0, 15.915], [2.069, 7.524, 24.42], [0.488, 1.887, 17.339], [9.05, 0.33, 20.364], [0.319, 4.942, 23.319], [7.324, 3.566, 24.799], [9.064, 8.783, 22.844], [9.059, 3.999, 20.559], [9.803, 7.526, 21.129], [0.32, 6.372, 24.846], [3.216, 2.084, 18.048], [3.152, 4.755, 16.332], [6.844, 6.021, 13.978], [6.248, 6.025, 18.43], [5.646, 0.928, 17.102], [1.996, 9.207, 13.928], [3.29, 8.916, 17.416], [7.876, 2.101, 16.282], [0.786, 6.082, 17.677], [7.494, 1.88, 12.736], [2.977, 4.237, 13.497], [0.21, 7.989, 15.606], [2.826, 5.478, 14.66], [1.786, 0.396, 19.444], [7.122, 4.542, 21.205], [7.94, 3.771, 16.855], [4.948, 2.118, 18.286], [8.748, 6.813, 17.168], [8.842, 6.52, 14.549], [0.964, 5.442, 15.014], [8.756, 0.518, 18.471], [2.646, 7.165, 13.98], [9.472, 4.378, 16.219], [1.247, 2.029, 18.853], [1.665, 3.781, 19.183], [1.927, 8.426, 18.428], [8.114, 9.59, 15.515], [10.309, 6.314, 16.251], [8.888, 6.134, 20.037]]}, "run_times": ["melt and quench of 2 cells with the learned potential PET-MAD, 64 runs (173 atoms): 2,105 to 6,368 s each on 4 vCPUs (AMD EPYC, Intel Xeon).", "r²SCAN relaxation, 128 runs (173 atoms): 142 to 796 s each on 16 vCPUs (AMD EPYC, Intel Xeon).", "HSE06 single point, 4 runs (173 atoms): 520 to 941 s each on 16 vCPUs (AMD EPYC, Intel Xeon)."]}